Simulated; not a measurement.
{"material": "amorphous Hf₀.₉Zr₀.₁O₂ on monolayer WS₂", "family": "amorphous insulators on monolayer channels", "design": {"channel": "WS2", "host": "Hf", "guest": "Zr", "share": 0.1, "nitrogen": 0}, "what": "one cell of amorphous Hf₀.₉Zr₀.₁O₂", "formula": "Hf30Zr3O66", "method": "Quenched from the melt with the learned potential PET-MAD, which also gave the vibrations, and relaxed with its cell in r²SCAN (our DFT code). The gap with vibrations is from one snapshot, so its difference from the gap at rest is noisy. A gap is at Γ. It passes over one filled level for every 20 anions, and up to as many empty ones that are spread over fewer than ten atoms. The optical permittivity is from r²SCAN in VASP.", "check_against_measurements": {"summary": "This method failed its check, against 20 barriers for holes by photoemission on MoS₂ and WS₂ of one or more layers. A change of insulator was 1.31 eV off (root mean square), where 0.5 was allowed and predicting no change gives 1.28. The values were 1.0 eV off, and the worst, one each of TiO₂ and ZnO, 2.5 eV. Three changes of channel on silica were 0.95 eV off, against 0.57. Six conduction edges by internal photoemission were from 0.4 eV too low to 1.4 eV too high. These figures are from before hydrogen was tethered to the anions in the melt. The channel's gap, which the barrier for electrons subtracts, is unchecked, as are the density, the permittivity and the bonds.", "properties": {}}, "caveats": ["By our own rule, a cell is partly crystallised if its cations' strongest Bragg peak is over half a perfect crystal's. Glassy ones have 0.15 to 0.4 of it, and some lie between.", "The hybrid's gaps of these glasses can miss those of real films by about 2 eV either way. Silica's is 9.9 eV against a measured 8.9 (Afanas'ev and Stesmans, 2000)."], "quench_ps": 14.1, "partly_crystallised": false, "density_g_cm3": 8.437, "optical_permittivity_zz": 4.094, "gap_ev": {"r2scan": 4.616, "hse06": 5.71, "dielectric_dependent_pbe0": 6.424, "dielectric_dependent_pbe0_with_vibrations": 6.13}, "cations": {"Hf": {"anions_around": 6.3, "median_bond_angstrom": 2.11}, "Zr": {"anions_around": 6.333, "median_bond_angstrom": 2.125}}, "largest_force_left_ev_angstrom": 0.019, "structure_from_learned_potential": {"lattice_angstrom": [[10.98, 0.0, 0.0], [0.0, 10.98, 0.0], [0.0, 0.0, 10.98]], "sites_fractional": [["O", 0.9619, 0.8491, 0.9899], ["Hf", 0.6598, 0.9702, 0.6409], ["Hf", 0.6139, 0.2069, 0.4209], ["Hf", 0.1865, 0.691, 0.2092], ["O", 0.7557, 0.2583, 0.3192], ["O", 0.8322, 0.9203, 0.6692], ["O", 0.0538, 0.0983, 0.1856], ["Hf", 0.7066, 0.5555, 0.3762], ["Hf", 0.1725, 0.2433, 0.254], ["Zr", 0.9671, 0.8967, 0.8003], ["O", 0.66, 0.7053, 0.264], ["O", 0.8619, 0.658, 0.4374], ["Hf", 0.2491, 0.0094, 0.7782], ["Hf", 0.7165, 0.1887, 0.1602], ["O", 0.8562, 0.3817, 0.7507], ["O", 0.2749, 0.6671, 0.6986], ["O", 0.0508, 0.5387, 0.5739], ["O", 0.1528, 0.6733, 0.0298], ["Hf", 0.4342, 0.7642, 0.6493], ["O", 0.3183, 0.4066, 0.5299], ["Hf", 0.9552, 0.4088, 0.1531], ["Hf", 0.2722, 0.7036, 0.8849], ["O", 0.6274, 0.0533, 0.2929], ["O", 0.4883, 0.9365, 0.5704], ["O", 0.1249, 0.3379, 0.098], ["O", 0.7252, 0.8784, 0.4469], ["O", 0.7025, 0.2093, 0.7708], ["O", 0.4927, 0.0661, 0.0249], ["O", 0.0705, 0.0314, 0.7124], ["Hf", 0.2088, 0.2869, 0.9354], ["O", 0.022, 0.2881, 0.5885], ["O", 0.5349, 0.4772, 0.3193], ["Hf", 0.5478, 0.1745, 0.8763], ["O", 0.7091, 0.4811, 0.539], ["O", 0.4991, 0.3459, 0.776], ["O", 0.3194, 0.1805, 0.1707], ["O", 0.3488, 0.9389, 0.3127], ["Hf", 0.4496, 0.0562, 0.217], ["O", 0.8813, 0.2501, 0.0857], ["O", 0.2063, 0.1107, 0.9194], ["O", 0.6073, 0.9946, 0.824], ["O", 0.1496, 0.8598, 0.1914], ["Hf", 0.511, 0.896, 0.9573], ["O", 0.7603, 0.0174, 0.1075], ["O", 0.5447, 0.2397, 0.2119], ["O", 0.8594, 0.7221, 0.8329], ["Hf", 0.3694, 0.2818, 0.6456], ["O", 0.4374, 0.143, 0.4027], ["O", 0.8395, 0.4777, 0.2879], ["Hf", 0.7127, 0.8911, 0.2656], ["O", 0.1905, 0.6074, 0.3989], ["O", 0.2663, 0.8674, 0.5826], ["Hf", 0.8486, 0.2488, 0.8903], ["O", 0.0294, 0.3043, 0.8783], ["O", 0.0374, 0.5835, 0.2177], ["O", 0.3646, 0.6455, 0.2413], ["O", 0.6747, 0.2603, 0.9915], ["O", 0.2267, 0.3402, 0.7569], ["O", 0.5411, 0.8817, 0.1594], ["Hf", 0.3448, 0.0037, 0.4775], ["O", 0.3817, 0.8767, 0.8179], ["O", 0.2982, 0.5226, 0.9181], ["O", 0.0426, 0.3617, 0.3255], ["O", 0.4723, 0.6553, 0.812], ["O", 0.0673, 0.5723, 0.8236], ["Hf", 0.0025, 0.5321, 0.3951], ["Hf", 0.5125, 0.6903, 0.1477], ["Hf", 0.9372, 0.0063, 0.072], ["Zr", 0.6826, 0.6845, 0.8204], ["O", 0.8995, 0.9052, 0.2476], ["Hf", 0.0414, 0.416, 0.7211], ["O", 0.5444, 0.3007, 0.564], ["O", 0.2587, 0.1245, 0.6055], ["Hf", 0.4366, 0.3696, 0.1642], ["O", 0.624, 0.779, 0.6783], ["Hf", 0.068, 0.9587, 0.3148], ["O", 0.9605, 0.0106, 0.4684], ["Hf", 0.0708, 0.1262, 0.5585], ["O", 0.4027, 0.1318, 0.773], ["O", 0.0658, 0.8027, 0.4211], ["Hf", 0.9827, 0.6506, 0.9563], ["O", 0.6319, 0.7554, 0.9812], ["O", 0.0071, 0.7817, 0.6482], ["O", 0.9057, 0.0702, 0.8988], ["O", 0.5214, 0.5176, 0.0698], ["O", 0.6559, 0.5066, 0.8163], ["O", 0.17, 0.1035, 0.3937], ["Hf", 0.6762, 0.378, 0.6834], ["O", 0.4433, 0.6565, 0.5068], ["O", 0.4021, 0.3182, 0.9868], ["O", 0.1505, 0.8503, 0.8385], ["Hf", 0.8953, 0.835, 0.5064], ["Hf", 0.4684, 0.4855, 0.8946], ["Hf", 0.3678, 0.525, 0.4065], ["O", 0.6965, 0.1108, 0.5402], ["O", 0.8925, 0.5114, 0.0205], ["O", 0.2985, 0.3931, 0.2761], ["O", 0.3881, 0.764, 0.0241], ["Zr", 0.152, 0.7072, 0.5714]]}, "structure_after_r2scan": {"lattice_angstrom": [[11.199, -0.322, 0.064], [-0.322, 10.385, -0.111], [0.064, -0.111, 11.323]], "sites_fractional": [["O", 0.9688, 0.8672, 0.9733], ["Hf", 0.6585, 0.0092, 0.6683], ["Hf", 0.6245, 0.2211, 0.4349], ["Hf", 0.2269, 0.7095, 0.1668], ["O", 0.7309, 0.3229, 0.3071], ["O", 0.8206, 0.9388, 0.6707], ["O", 0.047, 0.0986, 0.189], ["Hf", 0.7185, 0.52, 0.3584], ["Hf", 0.1692, 0.2415, 0.2596], ["Zr", 0.9555, 0.9145, 0.7885], ["O", 0.6854, 0.6914, 0.2555], ["O", 0.8324, 0.6279, 0.4672], ["Hf", 0.2441, 0.0027, 0.7767], ["Hf", 0.7163, 0.2102, 0.1591], ["O", 0.8487, 0.3691, 0.7438], ["O", 0.2907, 0.6477, 0.6994], ["O", 0.032, 0.5325, 0.5716], ["O", 0.1458, 0.6821, 0.0095], ["Hf", 0.4413, 0.7683, 0.6524], ["O", 0.3455, 0.4065, 0.5341], ["Hf", 0.9884, 0.4316, 0.1489], ["Hf", 0.268, 0.6924, 0.8743], ["O", 0.6447, 0.0737, 0.2918], ["O", 0.4967, 0.9548, 0.5851], ["O", 0.1428, 0.3371, 0.0968], ["O", 0.734, 0.8809, 0.4232], ["O", 0.6818, 0.1887, 0.7746], ["O", 0.475, 0.0517, 0.037], ["O", 0.0751, 0.0397, 0.7091], ["Hf", 0.2011, 0.2979, 0.9272], ["O", 0.0182, 0.2761, 0.5772], ["O", 0.5306, 0.4968, 0.3006], ["Hf", 0.5268, 0.168, 0.897], ["O", 0.68, 0.4138, 0.5117], ["O", 0.4967, 0.348, 0.783], ["O", 0.323, 0.1746, 0.1891], ["O", 0.3686, 0.9225, 0.3275], ["Hf", 0.4568, 0.053, 0.2277], ["O", 0.8859, 0.2611, 0.0854], ["O", 0.1886, 0.1085, 0.9137], ["O", 0.5898, 0.9822, 0.8472], ["O", 0.1708, 0.873, 0.2041], ["Hf", 0.4983, 0.8737, 0.9731], ["O", 0.7579, 0.0294, 0.1047], ["O", 0.5438, 0.2426, 0.1906], ["O", 0.8554, 0.7292, 0.8212], ["Hf", 0.3654, 0.2835, 0.6556], ["O", 0.4537, 0.1461, 0.3981], ["O", 0.8766, 0.5144, 0.2701], ["Hf", 0.7187, 0.8938, 0.254], ["O", 0.2006, 0.623, 0.4481], ["O", 0.2726, 0.8651, 0.5962], ["Hf", 0.8419, 0.2601, 0.8958], ["O", 0.0224, 0.3227, 0.8819], ["O", 0.0968, 0.5858, 0.221], ["O", 0.3694, 0.6534, 0.2561], ["O", 0.6758, 0.2639, 0.9896], ["O", 0.2097, 0.3342, 0.747], ["O", 0.5448, 0.8702, 0.1702], ["Hf", 0.3594, 0.001, 0.4826], ["O", 0.3635, 0.8709, 0.839], ["O", 0.2944, 0.5016, 0.9151], ["O", 0.047, 0.366, 0.3183], ["O", 0.4739, 0.6654, 0.8234], ["O", 0.0795, 0.585, 0.7919], ["Hf", 0.0139, 0.5656, 0.3924], ["Hf", 0.5282, 0.6659, 0.1744], ["Hf", 0.9314, 0.0241, 0.0667], ["Zr", 0.6785, 0.7, 0.8226], ["O", 0.8985, 0.8992, 0.2142], ["Hf", 0.0335, 0.403, 0.7096], ["O", 0.5318, 0.247, 0.5934], ["O", 0.265, 0.1222, 0.5985], ["Hf", 0.4215, 0.3582, 0.1674], ["O", 0.6252, 0.795, 0.6833], ["Hf", 0.0501, 0.9425, 0.3075], ["O", 0.9648, 0.9946, 0.4655], ["Hf", 0.0809, 0.1154, 0.5493], ["O", 0.3931, 0.1258, 0.7842], ["O", 0.0154, 0.7678, 0.3974], ["Hf", 0.9889, 0.6683, 0.9265], ["O", 0.6288, 0.745, 0.9905], ["O", 0.9947, 0.7972, 0.6388], ["O", 0.8918, 0.0805, 0.8918], ["O", 0.5164, 0.5061, 0.0697], ["O", 0.6587, 0.5126, 0.8034], ["O", 0.1715, 0.0929, 0.3878], ["Hf", 0.6677, 0.3594, 0.6831], ["O", 0.4615, 0.6673, 0.5114], ["O", 0.3975, 0.3033, 0.9854], ["O", 0.1379, 0.8272, 0.8121], ["Hf", 0.8711, 0.8193, 0.5106], ["Hf", 0.4691, 0.4877, 0.9012], ["Hf", 0.3579, 0.5422, 0.4145], ["O", 0.7199, 0.1313, 0.5418], ["O", 0.9174, 0.528, 0.0164], ["O", 0.2973, 0.3949, 0.291], ["O", 0.3723, 0.7372, 0.0387], ["Zr", 0.1417, 0.6968, 0.6185]]}, "run_times": ["r²SCAN and HSE06 on the channel in our DFT code, 2 runs (3 to 12 atoms): 22 to 28 s each on 16 vCPUs (AMD EPYC, Intel Xeon).", "melt, quench and vibrations of the glass with PET-MAD, 6 runs (99 atoms): 1,699 to 2,197 s each on 4 vCPUs (AMD EPYC).", "r²SCAN relaxation of the glass in our DFT code, 6 runs (99 atoms): 256 to 1,039 s each on 16 vCPUs (AMD EPYC, Intel Xeon).", "levels of the glass in our DFT code, once with HSE06 and twice with dielectric-dependent PBE0, 6 runs (99 atoms): 452 to 1,726 s each on 16 vCPUs (AMD EPYC, Intel Xeon).", "melt and quench of the film with PET-MAD, 16 runs (123 atoms): 655 to 2,129 s each on 4 vCPUs (AMD EPYC, Intel Xeon).", "relaxation of the sheet on the film with PET-MAD and D3, 16 runs (159 atoms): 345 to 742 s each on 4 vCPUs (AMD EPYC, Intel Xeon).", "r²SCAN+rVV10 relaxation of the stack in our DFT code, 16 runs (159 atoms): 82 to 187 s each on 16 vCPUs (AMD EPYC, Intel Xeon)."]}